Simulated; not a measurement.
{"formula": "C3H5NO2SZn", "space_group": "P2_12_12_1", "property": "second-order optical susceptibility", "method": {"name": "r²SCAN perturbation theory to third order, for the electrons at low frequency with the ions held, on the structure from r²SCAN+rVV10", "program": "The DFT code, with our own scripts for the figures over directions", "known_error": "In our tests on 17 crystals with gaps over 1.5 eV in r²SCAN, a main entry was typically 15% from the one measured with infrared light and at worst 3 times it, in NaNO₂, and small entries were far rougher."}, "notes": ["The response has local fields but no excitons, and keeps r²SCAN's own gap, which is about 4.7 eV on its k-mesh, though a mesh can miss the band edges.", "d is half of χ⁽²⁾, in Voigt's notation with x, y and z along a, b and c. Symmetry, and Kleinman's at low frequency, gives the entries that aren't listed, and all change sign in the inverted crystal.", "A powder's d is Kurtz and Perry's root mean square over orientations, which ignores phase matching. The largest d is a size, without its sign.", "Miller's ratio is the powder's d over the cube of the mean linear susceptibility.", "The groups that contain hydrogen are held in one orientation here. In a real crystal such groups often turn or are disordered, which can average their share of the effect away.", "r²SCAN can make the gap of an oxide of Zn far too narrow and the electrons' response too large, as in our tests it made ZnO's d₃₃ three times what Zu et al. (arXiv:2304.14532) measured.", "The remaining notes are on the crystal's structure and ground state.", "The gap in r²SCAN+rVV10 is typically 20 to 30% too narrow, by our tests."], "values": {"powder_d_pm_per_V": 0.41, "largest_d_with_pump_and_harmonic_polarised_alike_pm_per_V": 0.56, "light_polarised_for_that_d": "at θ = 55° from z and φ = 45° from x", "d_pm_per_V": {"d14": 0.49}, "refractive_indices_for_light_polarised": {"along a": 1.785, "along b": 1.765, "along c": 1.809}, "miller_ratio_pm_per_V": 0.039}, "structure": {"cell": {"a": 5.931, "b": 8.739, "c": 9.35}, "sites": [["N", "4a", 0.1788, 0.2069, 0.24], ["H", "4a", 0.0204, 0.2256, 0.2774], ["H", "4a", 0.1342, 0.3672, 0.7242], ["H", "4a", 0.1936, 0.1933, 0.6341], ["H", "4a", 0.162, 0.8231, 0.9396], ["H", "4a", 0.1891, 0.0916, 0.2251], ["Zn", "4a", 0.2295, 0.3221, 0.0505], ["C", "4a", 0.0815, 0.2487, 0.7105], ["C", "4a", 0.1582, 0.7439, 0.8486], ["C", "4a", 0.2277, 0.5861, 0.9028], ["O", "4a", 0.0966, 0.5228, 0.9941], ["O", "4a", 0.094, 0.4706, 0.358], ["S", "4a", 0.1083, 0.1454, 0.88]], "relaxed_in": "r²SCAN+rVV10", "starting_structure": "a measured one from the Crystallography Open Database"}, "ground_state": {"method": "r²SCAN+rVV10", "program": "dft", "energy_above_hull_meV_per_atom": 161, "magnetic_order": "none"}, "run_times": {"this_property": ["r²SCAN DFPT Raman tensors and χ⁽²⁾ with their ground state (52 atoms, 12 k-points, 36-point k-mesh for the density and further k-points of its own for the field's response): 2.6 min on 16 vCPUs (Intel Xeon)."]}}